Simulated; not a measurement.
{"formula": "CdBeTe2", "space_group": "I-42d", "property": "point defect", "of": {"defect": "In on Cd's site"}, "method": {"name": "HSE06 supercell at one k-point, with the atoms held where r²SCAN+rVV10 left them after a search in PBEsol, and corrected for its size", "program": "VASP 6.6.1, with our DFT code for the band gap and the permittivities, and pydefect 0.10.1 for the correction"}, "notes": ["Charges from +1 to −3 were calculated, in a supercell of 48 atoms whose images lie 11.4 Å apart. There, at one mean-value k-point, away from Γ, VASP relaxed 17 defect structures with PBEsol, and then, with r²SCAN+rVV10, the best at each charge that the defect held. A relaxation stops, often at its first step in the second functional, once it is predicted to gain under 4 meV more in the first or 8 meV in the second, and that gain is counted. One that runs out of steps may have up to 50 meV left. The size correction (after Kumagai and Oba) uses a static permittivity of 9.6 to 10.0 by axis.", "Only the nearest neighbours are listed, so longer bonds may be left out.", "The remaining notes are on the crystal's structure and ground state.", "The gap in r²SCAN+rVV10 is typically 20 to 30% too narrow, by our tests.", "With spin–orbit coupling a gap in r²SCAN+rVV10 is usually too narrow, so it needn't be nearer the real one than the gap without."], "caution": "Some of these results are doubtful; see the notes after them.", "values": {"host_band_gap_eV": 2.73, "stable_charges": [1, 0, -1], "transition_levels": [{"charges": "+1/0", "above_valence_band_eV": 1.82, "below_conduction_band_eV": 0.91}, {"charges": "0/-1", "above_valence_band_eV": 2.01, "below_conduction_band_eV": 0.72}]}, "structure": {"cell": {"a": 6.141, "c": 11.774}, "sites": [["Cd", "4a", 0, 0, 0], ["Be", "4b", 0, 0, 0.5], ["Te", "8d", 0.3002, 0.25, 0.125]], "relaxed_in": "r²SCAN+rVV10", "starting_structure": "a calculated one from the Alexandria database"}, "ground_state": {"method": "r²SCAN+rVV10", "program": "our DFT code", "energy_above_hull_meV_per_atom": 18, "magnetic_order": "none"}, "notes_on_the_results": {"notes": ["VASP then ran HSE06 on five of the defect's structures and on the perfect cell, with the atoms held. Those are the states that were stable in r²SCAN or might become so, and the hybrid hasn't tested any other charge. The valence-band top is the perfect cell's highest level, moved by r²SCAN's step from its k-point to the true top, and the gap of 2.7 eV is HSE06's by our DFT code. These values leave out spin–orbit coupling, which narrows the ground state's gap by 0.26 eV.", "As the Fermi level rises through the gap, the defect's charge goes from +1 to 0, then −1. (+1/0) lies 1.82 eV above the valence-band top and 0.91 eV below the conduction-band bottom. (0/−1) lies 2.01 eV above the valence-band top and 0.72 eV below the conduction-band bottom.", "Counting from the valence-band top, the study from r²SCAN+rVV10's energies, in the same gap, has (+1/0) at 1.77 eV; (0/−1) at 1.97 eV.", "At a charge of +1, it has 4 Te at 2.80 Å, where Cd had 4 Te at 2.81 Å. At a charge of 0, with one unpaired electron and 38% of the atoms' spin on one In, it has 4 Te at 2.95 Å, where Cd had 4 Te at 2.81 Å. At a charge of −1, it has 4 Te at 2.92 to 3.54 Å, 1 Cd at 3.08 Å and 2 Be at 3.21 to 3.30 Å, where Cd had 4 Te at 2.81 Å (of which 1 Te is now 3.98 Å away), and lies 1.5 Å off the site.", "The charge 0 is stable by only 0.09 eV, which is within this method's error, so it may not be stable at all. HSE06 often makes so wide a gap too narrow, by a few tenths of an eV or, in the widest, by over 2 eV, so levels may lie further from one edge or both than is given, and one just inside the true gap may be missed."], "on_the_method": {"known_error": "Twenty donors' levels were 0.13 eV from measured ones on average, but the eight deeper than 0.1 eV were 0.3 off and the worst 1.2."}}, "run_times": {"this_property": ["Our DFT code, r²SCAN single point, 2 runs (8 atoms): 7 s (75 k-points) and 13 s (200 k-points) on 4 vCPUs (AMD EPYC).", "Our DFT code, r²SCAN single point with band energies, 3 runs (8 atoms, 75 k-points): from 10 s (bands at 9 k-points) to 19 s (bands at 49 k-points) on 4 vCPUs (AMD EPYC), summing to 39 s.", "Our DFT code, HSE06 single point with band energies (8 atoms, 75 k-points, bands at 3 k-points): 84 s on 16 vCPUs (AMD EPYC).", "Our DFT code, r²SCAN single point with band energies (8 atoms, 5×5×5 k-mesh, bands at 4 k-points): 8 s on 4 vCPUs (AMD EPYC).", "Our DFT code, r²SCAN DFPT Γ-point phonons, permittivity and Born charges with their ground state (8 atoms, 75 k-points, further k-points of its own for the field's response): 38 s on 16 vCPUs (AMD EPYC).", "pydefect, finite-size charge corrections, 22 runs: 2 to 3 s each on 4 vCPUs (Intel Xeon), summing to 47 s.", "Its runs, timed or not, include those on the perfect crystal, and the semilocal search for the defect's structures."]}}